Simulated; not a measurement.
{"formula": "Na2GeO3", "space_group": "Cmc2_1", "property": "Bader charges", "method": {"name": "r²SCAN, with Bader's analysis of the density", "program": "our DFT code", "known_error": "In our tests on over 100 crystals, our DFT code's and VASP's mean charges of an element differed by 0.01 e in the median, and by about 0.3 e at most, in perchlorates, where our DFT code's match a calculation with all the electrons."}, "notes": ["A Bader charge is not an oxidation state: in a salt it's usually smaller, and in an alloy it also counts how the atoms share the space.", "Our own script averages the atoms' charges, and gives any maximum of the density on a bond between two like atoms of a non-metal or metalloid to those atoms.", "The remaining notes are on the crystal's structure and ground state.", "The gap in r²SCAN is typically 20 to 30% too narrow, by our tests."], "structure": {"cell": {"a": 10.85, "b": 6.219, "c": 4.888}, "sites": [["Na", "8b", 0.1676, 0.161, 0], ["Ge", "4a", 0, 0.3358, 0.4626], ["O", "4a", 0, 0.3946, 0.0975], ["O", "8b", 0.1367, 0.2039, 0.5235]], "relaxed_in": "r²SCAN", "starting_structure": "a measured one from the Crystallography Open Database"}, "values": {"mean_charges_e": {"Na": 0.88, "Ge": 2.41, "O": -1.39}, "mean_basin_volumes_Å3": {"Na": 8.8, "Ge": 8.3, "O": 18.9}}, "ground_state": {"method": "r²SCAN", "program": "our DFT code", "energy_above_hull_meV_per_atom": 0, "magnetic_order": "none"}, "run_times": {"this_property": ["Our DFT code, r²SCAN single point with Bader charges (12 atoms, 252 k-points): 15 s on 4 vCPUs (AMD EPYC)."]}}